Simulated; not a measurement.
{"formula": "Rb3FeF6", "space_group": "Fm-3m", "property": "phonon spectrum", "method": {"name": "harmonic phonons by finite displacements in r²SCAN+U", "program": "Our DFT code for the forces and phonopy 4.13 for the interpolation, with our own scripts for the force constants and sums", "known_error": "In our tests of r²SCAN, 11 of 136 crystals with a measured structure had an imaginary mode, and in 7 crystals whose lowest mode was at 20i to 73i cm⁻¹, VASP's lay within 9 cm⁻¹ of it."}, "notes": ["The force constants are from frozen waves at 4 distinct wavevectors, on a superlattice that is at least 12 Å across.", "Its magnetic state has less symmetry than its space group, as has any distortion that comes with it, which can split modes, and where it makes two kinds of one named point, the softer is listed.", "The LO–TO splitting is from Born charges and ε∞ found by perturbation theory in our DFT code with PBEsol+U, on the crystal as relaxed in PBEsol+U, with a U of 3.5 eV on Fe, so the longitudinal modes and the highest frequency are less sure than the rest.", "The zone's boundary is listed only where a wave doubles the cell.", "The dispersion's lines are in the reciprocal axes of the conventional cell, and run from Γ up to the wave that doubles the primitive cell. A point with * is interpolated, which is least sure for the lowest branches, and can make a real mode imaginary. At ζ = 0 the longitudinal modes have their shift for that direction. The moments make some equivalent directions unlike. Each line is only one of those, and its indices don't say which.", "A negative frequency is an imaginary one.", "The remaining notes are on the crystal's structure and ground state.", "In our tests on five chlorides and bromides, the gap in r²SCAN with a U was up to 1.5 eV too narrow. We have tested no fluoride, whose gap may be several eV too narrow.", "r²SCAN+U can choose the wrong magnetic order, or give one to a crystal that really has none."], "caution": "Some of these results are doubtful; see the notes after them.", "values": {"has_imaginary_modes": true, "most_imaginary_frequency_cm-1": -81, "most_imaginary_at": "Γ", "highest_frequency_cm-1": 543, "optical_frequencies_at_gamma_cm-1": [-81, -81, -81, 38, 38, 38, 45, 45, 45, 115, 115, 115, 130, 130, 130, 228, 228, 228, 264, 264, 264, 402, 402, 477, 477, 477, 541], "frequencies_at_zone_boundary_cm-1": {"X": [-79, -57, -57, -27, -27, 32, 36, 36, 59, 59, 67, 78, 123, 124, 124, 132, 132, 138, 214, 214, 241, 269, 269, 290, 401, 442, 479, 479, 489, 538], "L": [-74, -70, -70, 36, 36, 39, 39, 43, 55, 75, 75, 111, 115, 120, 120, 127, 128, 128, 220, 220, 238, 261, 261, 279, 400, 400, 478, 478, 538, 542]}, "dispersion_cm-1": {"(ζ, 0, 0)": {"ζ = 0": [-81, -81, -81, 0, 0, 0, 38, 38, 45, 45, 45, 81, 115, 115, 115, 130, 130, 162, 228, 228, 228, 264, 264, 273, 402, 402, 477, 477, 540, 541], "ζ = 1/2*": [-80, -71, -71, -12, -12, 34, 34, 39, 55, 55, 63, 110, 119, 119, 119, 126, 131, 131, 220, 220, 235, 268, 268, 277, 402, 412, 478, 478, 527, 539], "ζ = 1": [-79, -57, -57, -27, -27, 32, 36, 36, 59, 59, 67, 78, 123, 124, 124, 132, 132, 138, 214, 214, 241, 269, 269, 290, 401, 442, 479, 479, 489, 538]}, "(ζ, ζ, 0)": {"ζ = 0": [-81, -81, -81, 0, 0, 0, 38, 38, 45, 45, 45, 81, 115, 115, 115, 130, 130, 162, 228, 228, 228, 264, 264, 273, 402, 402, 477, 477, 540, 541], "ζ = 1/2*": [-72, -71, -69, 18, 34, 36, 38, 47, 56, 58, 75, 107, 116, 120, 122, 124, 131, 133, 221, 226, 226, 260, 276, 276, 400, 408, 478, 481, 529, 538], "ζ = 1": [-79, -57, -57, -27, -27, 32, 36, 36, 59, 59, 67, 78, 123, 124, 124, 132, 132, 138, 214, 214, 241, 269, 269, 290, 401, 442, 479, 479, 489, 538]}, "(ζ, ζ, ζ)": {"ζ = 0": [-81, -81, -81, 0, 0, 0, 38, 38, 45, 45, 45, 81, 115, 115, 115, 130, 130, 162, 228, 228, 228, 264, 264, 273, 402, 402, 477, 477, 540, 541], "ζ = 1/4*": [-78, -75, -75, 31, 31, 35, 40, 40, 56, 56, 56, 85, 113, 121, 121, 127, 127, 152, 224, 224, 233, 263, 263, 276, 401, 401, 478, 478, 538, 543], "ζ = 1/2": [-74, -70, -70, 36, 36, 39, 39, 43, 55, 75, 75, 111, 115, 120, 120, 127, 128, 128, 220, 220, 238, 261, 261, 279, 400, 400, 478, 478, 538, 542]}}, "density_of_states": {"bin_width_cm-1": 40, "percent_of_modes": [14, 13, 6, 17, 0, 10, 9, 2, 0, 0, 7, 5, 3, 5], "percent_imaginary": 10.7}, "mean_frequency_cm-1": null, "zero_point_energy_meV_per_atom": null, "vibrational_entropy_J_per_K_mol_atoms": null, "isochoric_heat_capacity_J_per_K_mol_atoms": null}, "structure": {"cell": {"a": 9.096}, "sites": [["Rb", "4a", 0, 0, 0], ["Rb", "8c", 0.25, 0.25, 0.25], ["Fe", "4b", 0.5, 0.5, 0.5], ["F", "24e", 0.2869, 0, 0]], "relaxed_in": "r²SCAN+U (U = 2.5 eV on Fe)", "starting_structure": "a calculated one from the Materials Cloud three-dimensional crystals database, as copied in the data set Massive Atomic Diversity"}, "ground_state": {"method": "r²SCAN+U", "program": "our DFT code", "energy_above_hull_meV_per_atom": 18, "magnetic_order": "antiferromagnetic", "kind_of_order_is_decided_in_this_method": false}, "notes_on_the_results": {"notes": ["There are imaginary modes at 4 of the 4 wavevectors that were calculated. The lowest calculated mode is 81i cm⁻¹ at Γ. It has 100% of its kinetic energy on F. F moves furthest. So the crystal would distort at 0 K, unless zero-point motion prevents it. Heat can make such a structure stable, which harmonic phonons can't show.", "The optical frequencies at Γ are without the shift of the longitudinal modes, which takes none above the highest.", "The sums over the modes don't count as values, since they need every mode to be real. With every imaginary mode, which is 10.7% of all, taken as a real one of the same size, the sums over the zone give a mean frequency of 191 cm⁻¹, a zero-point energy of 35.5 meV per atom, and at 298 K an entropy of 38.3 and a heat capacity of 22.5 J/(K·mol of atoms). The lowest gap in the spectrum runs from 162 to 214 cm⁻¹.", "The forces are those of its calculated antiferromagnetic order at 0 K.", "The remaining notes are on the crystal's structure and ground state.", "The crystal lies 18 meV per atom above another structure of this formula, one built by analogy with a form of Na₃FeF₆, in space group P2_1/c.", "The magnetic order is undecided, since the lowest states are too close to rank with confidence.", "The gap depends on the order: in r²SCAN+U and on the same k-points, another state, with a net moment of 5.0 μB per formula unit, has a gap that is 0.16 eV narrower."]}, "run_times": {"this_property": ["Our DFT code, r²SCAN+U single point (20 atoms, 32 k-points, spin-polarised): 24 s on 4 vCPUs (AMD EPYC).", "Our DFT code, r²SCAN+U single point, 35 runs (spin-polarised): from 10 s (20 atoms, 32 k-points) to 24 s (40 atoms, 16 k-points) on 16 vCPUs (AMD EPYC), summing to 9.9 min.", "Our DFT code, PBEsol+U single point, 2 runs (20 atoms, spin-polarised): 12 s (36 k-points) and 18 s (108 k-points) on 4 vCPUs (AMD EPYC).", "Our DFT code, PBEsol+U relaxation (20 atoms, 36 k-points, spin-polarised, 5 steps): 9 s on 16 vCPUs (AMD EPYC).", "Our DFT code, PBEsol+U single point with band energies, 2 runs (20 atoms, 108 k-points, spin-polarised): 11 s (bands at 24 k-points) and 14 s (bands at 40 k-points) on 16 vCPUs (AMD EPYC).", "Our DFT code, PBEsol+U DFPT permittivity and Born charges with their ground state (20 atoms, 36 k-points, further k-points of its own for the field's response, spin-polarised): 21 s on 16 vCPUs (AMD EPYC).", "phonopy, phonon spectrum and thermal properties from given force constants (10 atoms): 4 s on 4 vCPUs (AMD EPYC).", "phonopy, phonon density of states from given force constants (10 atoms): 3 s on 4 vCPUs (AMD EPYC).", "phonopy, phonon dispersion from given force constants (10 atoms): 1 s on 4 vCPUs (AMD EPYC).", "Together these used 2.9 vCPU-hours."]}}